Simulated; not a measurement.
{"formula": "ScTeI", "space_group": "Pmmn", "property": "Bader charges", "method": {"name": "r²SCAN+rVV10, with Bader's analysis of the density", "program": "our DFT code", "known_error": "In our tests on over 100 crystals, our DFT code's and VASP's mean charges of an element differed by 0.01 e in the median, and by about 0.3 e at most, in perchlorates, where our DFT code's match a calculation with all the electrons."}, "notes": ["A Bader charge is not an oxidation state: in a salt it's usually smaller, and in an alloy it also counts how the atoms share the space.", "Our own script averages the atoms' charges, and gives any maximum of the density on a bond between two like atoms of a non-metal or metalloid to those atoms.", "The values leave out spin–orbit coupling.", "The remaining notes are on the crystal's structure and ground state.", "With spin–orbit coupling a gap in r²SCAN+rVV10 is usually too narrow, so it needn't be nearer the real one than the gap without."], "caution": "The crystal's structure or ground state is in some doubt; see the notes after the results.", "values": {"mean_charges_e": {"Sc": 1.73, "Te": -1.11, "I": -0.62}, "mean_basin_volumes_Å3": {"Sc": 11.6, "Te": 42.2, "I": 47.0}}, "structure": {"origin_choice": 2, "cell": {"a": 4.083, "b": 5.824, "c": 8.488}, "sites": [["Sc", "2a", 0.25, 0.25, 0.1288], ["Te", "2b", 0.25, 0.75, 0.1158], ["I", "2b", 0.25, 0.75, 0.6305]], "relaxed_in": "r²SCAN+rVV10", "starting_structure": "a calculated one, made by putting other elements into a structure from the Materials Project or the Crystallography Open Database and relaxing it with the learned potential PET-OMat"}, "ground_state": {"method": "r²SCAN+rVV10", "program": "our DFT code", "energy_above_hull_meV_per_atom": 5, "magnetic_order": "none"}, "notes_on_the_results": {"notes": ["The remaining notes are on the crystal's structure and ground state.", "At its size, the gap in r²SCAN+rVV10 is typically 20 to 40% too narrow, by our tests, and can be under half the real one."]}, "run_times": {"this_property": ["Our DFT code, r²SCAN+rVV10 single point with Bader charges (6 atoms, 210 k-points): 20 s on 4 vCPUs (Intel Xeon)."]}}